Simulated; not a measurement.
{"formula": "LaTiGe", "space_group": "P4/nmm", "property": "altermagnetism and spin splitting", "method": {"name": "r²SCAN", "program": "dft", "known_error": "Its classing of a given order agreed with a second analysis for all 137 antiferromagnets in our tests, so it is as sure as the calculated order and structure."}, "notes": ["The remaining notes are on the crystal's structure and ground state.", "r²SCAN can give a metal moments that are too large, or that the real one lacks, and can choose the wrong order."], "caution": "The crystal's structure or ground state is in some doubt; see the notes after the results.", "structure": {"origin_choice": 2, "cell": {"a": 4.154, "c": 8.29}, "sites": [["La", "2c", 0.25, 0.25, 0.3487], ["Ti", "2a", 0.75, 0.25, 0], ["Ge", "2c", 0.25, 0.25, 0.7881]], "relaxed_in": "r²SCAN", "starting_structure": "a calculated one from the Materials Project"}, "values": {"is_altermagnet": false, "largest_spin_moment_within_a_sphere_μB": 0.89}, "ground_state": {"method": "r²SCAN", "program": "dft", "energy_above_hull_meV_per_atom": 6, "magnetic_order": "antiferromagnetic"}, "notes_on_the_results": {"notes": ["In the calculated order, spins are opposed in 1/4 of the Ti–Ti pairs at 2.94 Å and in half at 4.15 Å. The real crystal's pattern can be another.", "It isn't an altermagnet, since a translation takes one spin's atoms to the other's, which makes the two spins' bands the same at every k-point. None of the orders that were searched is one.", "The remaining notes are on the crystal's structure and ground state.", "In its magnetic order, a distortion shifts atoms by up to 0.04 Å, which is averaged out in the structure that is given."]}}